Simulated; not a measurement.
{"formula": "Ti12ZnAl3", "space_group": "P4/mmm", "property": "magnetic ground state among collinear orders", "method": {"name": "r²SCAN", "program": "dft", "known_error": "On metals with no moment on V to Ni or in an f shell in our tests, it told rightly whether a magnet has a net moment or is an antiferromagnet in 4 of 7, gave moments to 7 of 18 that have no magnetic order, and made weak magnets' moments several times too large. Its competing phases and elements may have used any of our builds. Put on one zero, their energies agreed within 0.13 meV per atom in nine of ten, but about one magnetic run in fifty ended in another state."}, "notes": ["The moments are spins alone, and a site's is that within a sphere whose radius is about 0.4 of its atom's shortest bond.", "A label such as Ti4 counts that element's sites, in the structure's order."], "caution": "Some of these results are doubtful; see the notes after them.", "structure": {"cell": {"a": 4.048, "c": 16.091}, "sites": [["Ti", "1a", 0, 0, 0], ["Ti", "1b", 0, 0, 0.5], ["Ti", "2g", 0, 0, 0.2476], ["Ti", "4i", 0, 0.5, 0.1241], ["Ti", "4i", 0, 0.5, 0.3746], ["Zn", "1c", 0.5, 0.5, 0], ["Al", "1d", 0.5, 0.5, 0.5], ["Al", "2h", 0.5, 0.5, 0.2485]], "relaxed_in": "r²SCAN", "starting_structure": "a calculated one from the Alexandria database"}, "values": {"magnetic_order": "antiferromagnetic", "kind_of_order_is_decided_in_this_method": true, "net_moment_μB_per_formula_unit": 0.0, "site_moments_μB": {"Ti4": [0.56, -0.56], "Ti5": [0.45, -0.45]}, "list_of_orders": [{"order": "the ground state's order (spins opposed in all of the Ti4–Ti4 pairs at 2.85 Å, all at 4.00 Å and none at 4.03 Å)", "energy_meV_per_magnetic_atom": -7.3}, {"order": "spins opposed in none of the Ti4–Ti4 pairs at 2.85 Å, all at 4.00 Å and none at 4.03 Å (0.2 μB on Ti)", "energy_meV_per_magnetic_atom": -0.7}, {"order": "spins opposed in all of the Ti4–Ti4 pairs at 2.85 Å, none at 4.00 Å and none at 4.03 Å (0.3 μB on Ti)", "energy_meV_per_magnetic_atom": -0.5}, {"order": "no moments", "energy_meV_per_magnetic_atom": 0}]}, "ground_state": {"method": "r²SCAN", "program": "dft", "energy_above_hull_meV_per_atom": 23}, "notes_on_the_results": {"notes": ["By their coarse meshes of k-points, the list's energies can be several meV off.", "Spins are opposed in all of the Ti4–Ti4 pairs at 2.86 Å and in all of the Ti5–Ti5 pairs at 2.86 Å. The spins form alternating (102) layers, 1.8 Å apart. DFT often gives a metal weak moments that the real one lacks, so this one's may not be real.", "This is the lowest state found from 15 collinear starts. The list's distances and energies, per magnetic atom, are from rougher runs with fewer k-points, on the structure relaxed from parallel spins. With the two compared states relaxed and with the full k-points, this state lies 8.1 meV per magnetic atom below the state without moments. The atoms that count as magnetic here are 2/3 of the Ti."]}}